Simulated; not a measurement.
{"formula": "NaYP2O7", "space_group": "P2_1", "property": "electric field gradients and quadrupole couplings", "method": {"name": "r²SCAN", "program": "dft", "known_error": "In our tests on 74 crystals, 83 quadrupole couplings of various elements lay typically 10% from the measured ones, and within 25% four times in five, though small ones can be far off."}, "notes": ["The gradients are for atoms at rest. Vzz is the tensor's principal value of largest size. A coupling is the size of eQVzz/h, for the isotope's tabulated quadrupole moment Q (Stone, IAEA, INDC(NDS)-0833, 2021). A site's number counts its element's sites in the structure's order.", "The remaining notes are on the crystal's structure and ground state.", "The gap in r²SCAN is typically 20 to 30% too narrow, by our tests."], "caution": "Some of these results are doubtful; see the notes after them.", "values": {"sites": {"Na": {"Vzz_1e21_V_per_m2": -0.46, "asymmetry": 0.84, "Vzz_axis": "at 22° to its shortest bond (to O)", "isotope": "23Na", "quadrupole_coupling_size_MHz": 1.15, "highest_NQR_line_MHz": 0.639}, "Y": {"Vzz_1e21_V_per_m2": -5.37, "asymmetry": 0.82}, "P1": {"Vzz_1e21_V_per_m2": 4.8, "asymmetry": 0.18}, "P2": {"Vzz_1e21_V_per_m2": 4.97, "asymmetry": 0.09}, "O1": {"Vzz_1e21_V_per_m2": 8.53, "asymmetry": 0.18, "isotope": "17O", "quadrupole_coupling_size_MHz": 5.28, "highest_NQR_line_MHz": 1.57}, "O2": {"Vzz_1e21_V_per_m2": 8.36, "asymmetry": 0.24, "isotope": "17O", "quadrupole_coupling_size_MHz": 5.18, "highest_NQR_line_MHz": 1.54}, "O3": {"Vzz_1e21_V_per_m2": 8.69, "asymmetry": 0.08, "isotope": "17O", "quadrupole_coupling_size_MHz": 5.38, "highest_NQR_line_MHz": 1.61}, "O4": {"Vzz_1e21_V_per_m2": 8.36, "asymmetry": 0.1, "isotope": "17O", "quadrupole_coupling_size_MHz": 5.17, "highest_NQR_line_MHz": 1.55}, "O5": {"Vzz_1e21_V_per_m2": 8.54, "asymmetry": 0.05, "isotope": "17O", "quadrupole_coupling_size_MHz": 5.28, "highest_NQR_line_MHz": 1.58}, "O6": {"Vzz_1e21_V_per_m2": 12.9, "asymmetry": 0.5, "isotope": "17O", "quadrupole_coupling_size_MHz": 7.99, "highest_NQR_line_MHz": 2.29}, "O7": {"Vzz_1e21_V_per_m2": 8.54, "asymmetry": 0.22, "isotope": "17O", "quadrupole_coupling_size_MHz": 5.29, "highest_NQR_line_MHz": 1.57}}}, "structure": {"cell": {"a": 7.081, "b": 5.326, "c": 8.679, "beta": 110.75}, "sites": [["Na", "2a", 0.1647, 0, 0.0526], ["Y", "2a", 0.2069, 0.5043, 0.7518], ["P", "2a", 0.1262, 0.5266, 0.3141], ["P", "2a", 0.4498, 0.478, 0.1887], ["O", "2a", 0.0233, 0.7451, 0.2018], ["O", "2a", 0.035, 0.2798, 0.2326], ["O", "2a", 0.1264, 0.5599, 0.4865], ["O", "2a", 0.2872, 0.5614, 0.0288], ["O", "2a", 0.3581, 0.1304, 0.7675], ["O", "2a", 0.3599, 0.5322, 0.3321], ["O", "2a", 0.4888, 0.1965, 0.1903]], "relaxed_in": "r²SCAN", "starting_structure": "a measured one from the Crystallography Open Database"}, "ground_state": {"method": "r²SCAN", "program": "dft", "energy_above_hull_meV_per_atom": 21, "magnetic_order": "none"}, "notes_on_the_results": {"notes": ["Where the asymmetry is near 1, Vzz's sign and axis say little."]}, "run_times": {"this_property": ["r²SCAN single point with electric field gradients (22 atoms, 120 k-points): 11 s on 16 vCPUs (AMD EPYC)."]}}